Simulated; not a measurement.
{"formula": "Ca2Rh5Ga4", "space_group": "Fmmm", "property": "orbital make-up of the electronic states", "method": {"name": "r²SCAN, with Löwdin's projections of the states", "program": "our DFT code", "known_error": "In our tests on 61 crystals, our DFT code and VASP agreed within 0.05 eV on a centre and 1 point on a share nine times in ten, but another choice of orbitals often changes a share by 10 to 60% of itself, and typically moves a centre by 0.1 eV, or by 0.3 for an early metal's d and 0.7 for a metal's p."}, "notes": ["Our DFT code projects the states on free atoms' orbitals, made orthogonal by Löwdin's method, and our own script averages over energy, so counts and shares are approximate.", "A shell's centre is the mean energy of the middle 80% of its filled states, over all its element's atoms, and its marks are the means around their 10% and 90% points. Its count includes its share of the bonds, so a formally empty shell has one too.", "Energies are from the Fermi level, and states are counted down to −12 eV, or −17 for Ga 4s and Ga 4p. A shell may have gaps between its marks, so its centre is a mean and needn't be a level. Weight in a distant band can pull a mark far out, and the centre too.", "Densities of states are of both spins, and are converged to about 5%, except beside narrow peaks and in dips. Those at the Fermi level are averaged over about 0.1 eV, so beside a steep edge they take in its tail.", "The rest of the states lies in shells that aren't named, such as most elements' outer s, or in no orbital, as between the atoms. Most metals' empty p shells aren't projected on, so their neighbours' counts and shares take in part of that weight.", "The empty d shell of Ca is projected on for the shares, and not for the counts.", "The d shell of Ca is wide enough to take in part of the neighbours' states, so its weight at the Fermi level can be too high."], "structure": {"cell": {"a": 5.757, "b": 9.699, "c": 14.327}, "sites": [["Ca", "8i", 0, 0, 0.3734], ["Rh", "4a", 0, 0, 0], ["Rh", "8e", 0.25, 0.25, 0], ["Rh", "8f", 0.25, 0.25, 0.25], ["Ga", "16m", 0, 0.1581, 0.1309]], "relaxed_in": "r²SCAN", "starting_structure": "a calculated one from the Alexandria database"}, "values": {"filled_shells": {"Rh 4d": {"electrons_per_atom": 8.5, "centre_eV": -2.11, "lower_mark_eV": -4.0, "upper_mark_eV": -0.7}, "Ga 4s": {"electrons_per_atom": 1.2, "centre_eV": -6.64, "lower_mark_eV": -8.3, "upper_mark_eV": -2.5}, "Ga 4p": {"electrons_per_atom": 2.1, "centre_eV": -2.9, "lower_mark_eV": -5.5, "upper_mark_eV": -0.7}}, "states_at_the_fermi_level_per_eV_per_atom": 0.55, "mean_states_per_eV_per_atom_in_ranges_from_the_fermi_level": {"−1.5 to 0 eV": 1.06, "−0.3 to 0 eV": 0.54, "0 to 0.3 eV": 0.41, "0 to 1.5 eV": 0.34}, "shares_at_the_fermi_level_percent": {"Rh 4d": 54, "Ga 4p": 29, "Ca 3d": 6, "Ga 4s": 3, "the rest": 8}, "states_at_the_fermi_level_per_eV_per_atom_of_its_element": {"Ca 3d": 0.18, "Rh 4d": 0.65, "Ga 4s": 0.052, "Ga 4p": 0.43}}, "ground_state": {"method": "r²SCAN", "program": "our DFT code", "energy_above_hull_meV_per_atom": 54, "magnetic_order": "none"}, "notes_on_the_results": {"notes": ["Within 1.5 eV of the Fermi level the density of states, per eV and atom and averaged over about 0.1 eV, is highest (1.55) at −1.45 eV. Within 1.5 eV of the Fermi level it is lowest (0.22) at +0.85 eV."]}, "run_times": {"this_property": ["Our DFT code, r²SCAN single point with density of states, 2 runs (11 atoms, 8×8×8 k-mesh, 14×14×14 k-mesh for the density of states): 32 to 37 s each on 16 vCPUs (AMD EPYC).", "Of these, the runs added for the analysis of the shells (methods run: r²SCAN) used 8.5 vCPU-minutes.", "Of these, the runs added for the analysis of the Fermi level (methods run: r²SCAN) used 9.9 vCPU-minutes.", "A calculation may also rest on runs that weren't added for it."]}}